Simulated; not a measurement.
{"formula": "Ru5Ga4Ge", "space_group": "P4/mmm", "property": "optical response and colour of a metal", "method": {"name": "r²SCAN", "program": "dft", "known_error": "In our tests on 21 metals, its reflectance near 633 nm missed the measured one by 4 percentage points in the median, but by 19 to 28 in copper, TiN and AuAl₂, and in an earlier test by 38 in VN."}, "notes": ["The spectrum is that of independent particles, without local fields or spin–orbit coupling. The free electrons' damping isn't calculated, but taken as 0.1 eV. The transitions between bands are smeared by 0.1 eV, and their lifetimes, which would smooth peaks and dips, are left out.", "A reflectance is a flat surface's at normal incidence, and the colour is that of its mirror reflection in daylight. They and ε are means over polarisations. The film is free-standing and has that mean ε, and the sunlight is AM1.5G. The sphere is far smaller than the wavelength, and a value for a range is a mean over photon energy. The dip is the lowest clear local minimum from 390 to 750 nm, and its place is only rough.", "The lowest plasmon is taken as the first energy at which ε₁ rises through zero with an ε₂ under 2, or under 5 if that zero is sharp. The strongest peak of energy loss can lie far higher. Over 8 eV ε₁ often grazes zero, so the plasmon can be many eV wide, and another zero could have counted. Its energy hasn't been tested against measurement."], "values": {"unscreened_plasma_energy_of_free_electrons_eV": 6.86, "least_unscreened_plasma_energy_over_polarisations_eV": 6.21, "polarisation_of_plasmon_and_onset": "across c", "lowest_plasmon_eV": 19.73, "interband_onset_eV": null, "reflectance_percent": {"450 nm": 46, "550 nm": 36, "633 nm": 28, "650 nm": 30}, "permittivity_at_633_nm": {"ε1": 2.1, "ε2": 6.0}, "dip_in_reflectance": {"wavelength_nm": 620, "reflectance_percent": 28}, "interband_ε2": {"0.5 eV": 31, "0.75 eV": 9.1, "1 eV": 4.7, "1.25 eV": 2.8, "1.5 eV": 5.4, "2 eV": 5.7, "3 eV": 12, "5 eV": 6.1}, "colour_CIELAB": {"L*": 66, "a*": -5, "b*": -12, "C*": 13}, "sunlight_absorbed_by_an_opaque_piece_percent": 38, "daylight_through_a_10_nm_film_percent": 41, "width_of_hyperbolic_range_eV": 0.0, "absorption_of_a_small_sphere_in_water_um2_per_um3": {"400 to 700 nm": 17, "700 to 1350 nm": 10}, "mean_interband_ε2_from_800_to_2500_nm": 7.8}, "structure": {"cell": {"a": 2.998, "c": 15.008}, "sites": [["Ru", "1a", 0, 0, 0], ["Ru", "2g", 0, 0, 0.2001], ["Ru", "2g", 0, 0, 0.4028], ["Ga", "2h", 0.5, 0.5, 0.0998], ["Ga", "2h", 0.5, 0.5, 0.2983], ["Ge", "1d", 0.5, 0.5, 0.5]], "relaxed_in": "r²SCAN", "starting_structure": "a calculated one from the Alexandria database"}, "ground_state": {"method": "r²SCAN", "program": "dft", "energy_above_hull_meV_per_atom": 4, "magnetic_order": "none"}, "notes_on_the_results": {"notes": ["The free electrons' plasma energy is 6.86 eV (7.2 across c and 6.2 along c). The plasmon is given for light polarised across c, where the crystal conducts best. That polarisation's ε₁ first rises through zero at 1.85 eV, but with an ε₂ of 4.9 that is too damped to count as a plasmon. With such a loss a zero counts only if its width is under a fifth of its energy, and this one's width is 0.40 eV. The lowest zero that is sharp, or has little loss, is the plasmon at 19.73 eV.", "Up to 8 eV, the mean ε₂ of the transitions between bands has a local peak of 15 at 2.6 eV. For light polarised across c, the ε₂ of the transitions between bands is already over 1 at 0.3 eV, the lowest energy that is looked at, so no onset is given. A clear window, in which it stays under 1 just above the plasmon, is looked for only where the plasmon lies under 5 eV.", "At 633 nm, depending on the polarisation, it reflects 27% across c and 32% along c, a contrast of 5 points.", "Between 0.5 and 5 eV, a small sphere of it in water absorbs with its most prominent peak at 4.92 eV, where its cross-section for each volume is 63 μm² per μm³ and ε is −0.35 + 6.2i for the polarisation that absorbs most. The sphere's plasmon needs ε₁ near −3.5 and a small ε₂.", "From 4.89 eV to 4.98 eV, ε₁ is negative for one polarisation and positive for another, and that is the widest of several such stretches. But to count as hyperbolic it has to be larger in size than ε₂ in both, and no such range is 0.05 eV wide. Within that stretch it comes nearest at 4.95 eV, where ε is 0.21 + 6.4i across c and −0.20 + 6.1i along c."]}, "run_times": {"this_property": ["r²SCAN single point with independent-particle optics (10 atoms, 400 k-points, 143 bands, k·p interpolation between the k-points): 2.7 min on 4 vCPUs (AMD EPYC)."]}}